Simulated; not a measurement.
{"material": "amorphous Hf₀.₉La₀.₁O₁.₉₅ on Si", "family": "amorphous insulators on silicon, germanium and other cubic channels", "design": {"channel": "Si", "host": "Hf", "guest": "La", "share": 0.1, "nitrogen": 0}, "what": "one periodic stack of amorphous Hf₀.₉La₀.₁O₁.₉₅ and Si(001), with two interfaces", "formula": "Hf33La4O88Si88", "method": "A stack is periodic, with two abrupt interfaces on Si(001), and has no native oxide, interlayer, hydrogen or fixed charge. The insulator has just enough extra anions to take the electrons of the faces' cut bonds. The insulator was melted and quenched between the faces by the learned potential PET-MAD, with every mass set to 25 u, under restraints that keep the channel whole, its back bonds free of anions, the anions apart and the film unpolarised. Then r²SCAN relaxed it for up to about eight steps at one k-point, with the channel's inner planes held, and lined up the two sides by the potentials at their atoms. The insulator's edges are medians over 6 cells of the glass alone, which PET-MAD quenched and r²SCAN relaxed. They are from PBE0 with 1/ε∞ of exact exchange, in one snapshot of PET-MAD's zero-point and 300 K vibrations. The channel's edges are HSE06's at r²SCAN's lattice, with the valence edge raised as spin–orbit coupling raises r²SCAN's. The code is our DFT code, but for the channel's lattice and spin–orbit shift and the glass's ε∞, which are VASP's.", "check_against_measurements": {"summary": "This method failed its check, against internal photoemission from one group on 12 channels and photoemission from seven groups on silicon. Between channels, a change in the insulator's conduction edge over the channel's valence edge was 0.68 eV off (root mean square), where 0.5 was allowed and predicting no change gives 0.70. A change of insulator was 0.69 eV off for electrons, against 0.64, and 0.87 for holes, against 0.92. Without silica, both were about twice as far off as predicting no change. Against internal photoemission, the conduction edges of insulators other than silica lay 0.5 eV too low on silicon, on average, and 0.5 eV too high on germanium. Barriers for holes were 0.7 eV too high on average, and Al₂O₃'s and HfO₂'s on silicon 0.9 to 2.3 eV too high. Nine of the alloy channels weren't compared, SiGe among them. The channel's gap, which the barrier for electrons subtracts, is unchecked, as are the density, the permittivity and the bonds.", "properties": {}}, "caveats": ["The potential feels no long-range field, and it sets where the ions near the interface end up, and so the interface's dipole. Melting eight pairs again in r²SCAN moved their mean barriers by up to 0.7 eV, and the standard errors leave that out.", "A stack has a gap if r²SCAN gives it over 0.3 eV at its one k-point. The others are averaged in, and the mean is unsound if they are the majority.", "By our own rule, a cell is partly crystallised if its cations' strongest Bragg peak is over half a perfect crystal's. Glassy ones have 0.15 to 0.4 of it, and some lie between.", "The hybrid's gaps of these glasses can miss those of real films by about 2 eV either way. Silica's is 9.9 eV against a measured 8.9 (Afanas'ev and Stesmans, 2000)."], "against_photoemission": "This very pair wasn't compared. In the check's HfO₂ on Si, the insulator's conduction edge over the channel's valence edge is 0.65 eV below the median of 3 series of measurements (whose values span 0.1 eV), and the barrier for holes is 1.12 eV above the median of 6 series of measurements (whose values span 0.6 eV). In the check's Hf₀.₉Si₀.₁O₂ on Si, the insulator's conduction edge over the channel's valence edge is 0.25 eV below one group's measured value, and the barrier for holes is 0.63 eV above one group's measured value. This design may miss by another amount.", "this_stack": {"electron_barrier_ev": 1.543, "hole_barrier_ev": 3.417, "r2scan_gap_at_one_k_point_ev": 1.199}, "mean_of_all_stacks": {"electron_barrier_ev": 1.667, "hole_barrier_ev": 3.292, "percent_with_a_gap": 100.0}, "partly_crystallised": false, "strongest_bragg_peak_of_the_cations": 0.348, "mean_atom_of_the_channel_faces": {"bonds_to_insulator_anions": 2.062, "bonds_to_insulator_cations": 0.0, "bonds_along_the_face": 0.0, "share_with_under_four_bonds": 0.0}, "largest_force_left_ev_angstrom": 0.093, "quench_ps": 13.8, "structure_from_learned_potential": {"lattice_angstrom": [[10.88, 0.0, 0.0], [0.0, 10.88, 0.0], [0.0, 0.0, 29.364]], "sites_fractional": [["Si", 0.9799, 0.975, 0.4649], ["Si", 0.2811, 0.2669, 0.4615], ["Si", 0.0038, 0.5014, 0.4705], ["Si", 0.2251, 0.716, 0.4648], ["Si", 0.509, 0.9905, 0.4634], ["Si", 0.7821, 0.2689, 0.4584], ["Si", 0.4869, 0.4742, 0.4622], ["Si", 0.7729, 0.7704, 0.4615], ["Si", 0.1271, 0.3757, 0.4207], ["Si", 0.3809, 0.1178, 0.4173], ["Si", 0.1258, 0.8692, 0.4199], ["Si", 0.3772, 0.6213, 0.4188], ["Si", 0.6295, 0.3715, 0.416], ["Si", 0.8839, 0.12, 0.416], ["Si", 0.6312, 0.8736, 0.4148], ["Si", 0.8822, 0.6221, 0.4195], ["Si", 0.0055, 0.2521, 0.3715], ["Si", 0.249, 0.9973, 0.3723], ["Si", 0.0014, 0.7483, 0.3714], ["Si", 0.2486, 0.4998, 0.3716], ["Si", 0.5015, 0.2468, 0.3706], ["Si", 0.7517, 0.0025, 0.3697], ["Si", 0.4997, 0.7489, 0.3715], ["Si", 0.7529, 0.5027, 0.3716], ["Si", 0.125, 0.125, 0.3242], ["Si", 0.375, 0.375, 0.3242], ["Si", 0.125, 0.625, 0.3242], ["Si", 0.375, 0.875, 0.3242], ["Si", 0.625, 0.125, 0.3242], ["Si", 0.875, 0.375, 0.3242], ["Si", 0.625, 0.625, 0.3242], ["Si", 0.875, 0.875, 0.3242], ["Si", 0.0, 0.0, 0.2779], ["Si", 0.25, 0.25, 0.2779], ["Si", 0.0, 0.5, 0.2779], ["Si", 0.25, 0.75, 0.2779], ["Si", 0.5, 0.0, 0.2779], ["Si", 0.75, 0.25, 0.2779], ["Si", 0.5, 0.5, 0.2779], ["Si", 0.75, 0.75, 0.2779], ["Si", 0.125, 0.375, 0.2316], ["Si", 0.375, 0.125, 0.2316], ["Si", 0.125, 0.875, 0.2316], ["Si", 0.375, 0.625, 0.2316], ["Si", 0.625, 0.375, 0.2316], ["Si", 0.875, 0.125, 0.2316], ["Si", 0.625, 0.875, 0.2316], ["Si", 0.875, 0.625, 0.2316], ["Si", 0.0, 0.25, 0.1853], ["Si", 0.25, 0.0, 0.1853], ["Si", 0.0, 0.75, 0.1853], ["Si", 0.25, 0.5, 0.1853], ["Si", 0.5, 0.25, 0.1853], ["Si", 0.75, 0.0, 0.1853], ["Si", 0.5, 0.75, 0.1853], ["Si", 0.75, 0.5, 0.1853], ["Si", 0.125, 0.125, 0.1389], ["Si", 0.375, 0.375, 0.1389], ["Si", 0.125, 0.625, 0.1389], ["Si", 0.375, 0.875, 0.1389], ["Si", 0.625, 0.125, 0.1389], ["Si", 0.875, 0.375, 0.1389], ["Si", 0.625, 0.625, 0.1389], ["Si", 0.875, 0.875, 0.1389], ["Si", 0.999, 0.0048, 0.0929], ["Si", 0.2472, 0.2509, 0.0922], ["Si", 0.9978, 0.5059, 0.0915], ["Si", 0.2442, 0.7527, 0.0925], ["Si", 0.4985, 0.0014, 0.091], ["Si", 0.7485, 0.249, 0.0916], ["Si", 0.5013, 0.502, 0.0919], ["Si", 0.7469, 0.7483, 0.0905], ["Si", 0.1254, 0.3809, 0.0467], ["Si", 0.3734, 0.1304, 0.0446], ["Si", 0.1168, 0.8785, 0.0459], ["Si", 0.3694, 0.6267, 0.0475], ["Si", 0.6234, 0.3737, 0.0448], ["Si", 0.8787, 0.1279, 0.0445], ["Si", 0.6175, 0.8702, 0.0436], ["Si", 0.8722, 0.6268, 0.0417], ["Si", 0.991, 0.2726, 0.999], ["Si", 0.2646, 0.9822, 0.0012], ["Si", 0.9701, 0.7826, 0.997], ["Si", 0.2649, 0.4903, 0.9991], ["Si", 0.4723, 0.2816, 0.9972], ["Si", 0.7608, 0.9867, 0.0026], ["Si", 0.4669, 0.7596, 0.9969], ["Si", 0.7724, 0.4693, 0.9984], ["O", 0.5338, 0.2431, 0.7508], ["O", 0.8788, 0.3805, 0.4763], ["O", 0.0661, 0.2438, 0.9525], ["O", 0.6864, 0.9985, 0.6793], ["O", 0.5719, 0.8295, 0.816], ["Hf", 0.4092, 0.3573, 0.7196], ["O", 0.3901, 0.8614, 0.8778], ["Hf", 0.7054, 0.6284, 0.7212], ["O", 0.1239, 0.6102, 0.481], ["O", 0.4295, 0.3168, 0.8236], ["Hf", 0.6375, 0.6172, 0.5566], ["O", 0.932, 0.0158, 0.6835], ["O", 0.2108, 0.5484, 0.9523], ["O", 0.9005, 0.988, 0.7711], ["Hf", 0.6284, 0.8803, 0.6313], ["Hf", 0.9522, 0.663, 0.8257], ["Hf", 0.5201, 0.485, 0.8197], ["O", 0.5981, 0.7238, 0.6769], ["O", 0.5343, 0.48, 0.6017], ["Hf", 0.9697, 0.856, 0.7234], ["O", 0.331, 0.4582, 0.6579], ["O", 0.0582, 0.5583, 0.6228], ["O", 0.5588, 0.4809, 0.6875], ["La", 0.2127, 0.7602, 0.9108], ["O", 0.6631, 0.0509, 0.764], ["O", 0.4851, 0.2176, 0.5772], ["Hf", 0.8071, 0.9437, 0.9034], ["O", 0.6496, 0.358, 0.8483], ["Hf", 0.407, 0.9319, 0.8134], ["O", 0.8012, 0.7635, 0.7542], ["Hf", 0.3698, 0.3646, 0.5952], ["O", 0.3685, 0.3863, 0.9861], ["O", 0.5432, 0.5252, 0.5094], ["O", 0.0056, 0.2627, 0.5678], ["Hf", 0.6893, 0.3917, 0.647], ["O", 0.133, 0.9756, 0.7373], ["O", 0.7337, 0.2785, 0.5934], ["O", 0.7834, 0.5096, 0.5821], ["O", 0.7337, 0.0392, 0.852], ["O", 0.7105, 0.7099, 0.5062], ["O", 0.1213, 0.7881, 0.6859], ["O", 0.2233, 0.2415, 0.8834], ["O", 0.2657, 0.2629, 0.7402], ["O", 0.7261, 0.2525, 0.6874], ["O", 0.4348, 0.8869, 0.4938], ["O", 0.8481, 0.8199, 0.8496], ["La", 0.1008, 0.4246, 0.898], ["Hf", 0.2608, 0.2458, 0.8158], ["Hf", 0.4589, 0.6161, 0.6481], ["O", 0.4527, 0.2095, 0.668], ["O", 0.8544, 0.8765, 0.9811], ["O", 0.1355, 0.3837, 0.8155], ["Hf", 0.0857, 0.9829, 0.8056], ["O", 0.5906, 0.0744, 0.4971], ["Hf", 0.3855, 0.0809, 0.6183], ["O", 0.5169, 0.2244, 0.9502], ["O", 0.8719, 0.8757, 0.4781], ["O", 0.2814, 0.99, 0.57], ["O", 0.262, 0.056, 0.8106], ["O", 0.3702, 0.8769, 0.9846], ["O", 0.046, 0.1514, 0.829], ["O", 0.0374, 0.7929, 0.7846], ["Hf", 0.3797, 0.8444, 0.5546], ["Hf", 0.614, 0.2007, 0.8134], ["O", 0.3866, 0.4973, 0.7651], ["O", 0.1211, 0.9281, 0.8694], ["Hf", 0.9222, 0.9281, 0.6165], ["O", 0.4749, 0.6947, 0.9469], ["O", 0.422, 0.9813, 0.7455], ["O", 0.9876, 0.771, 0.5846], ["O", 0.9084, 0.3446, 0.8691], ["Hf", 0.1298, 0.1312, 0.5561], ["O", 0.2577, 0.0219, 0.6647], ["La", 0.118, 0.1624, 0.6833], ["O", 0.7341, 0.7418, 0.5991], ["La", 0.5031, 0.0355, 0.9222], ["O", 0.3882, 0.3667, 0.4752], ["O", 0.2757, 0.6714, 0.6083], ["O", 0.7145, 0.498, 0.949], ["O", 0.9754, 0.2384, 0.7358], ["O", 0.2516, 0.2221, 0.6083], ["O", 0.9132, 0.5842, 0.8858], ["Hf", 0.8675, 0.3559, 0.5487], ["O", 0.6386, 0.8556, 0.9103], ["O", 0.8864, 0.3755, 0.9844], ["O", 0.2617, 0.4619, 0.5571], ["O", 0.2541, 0.7408, 0.5209], ["O", 0.906, 0.5088, 0.7942], ["Hf", 0.7719, 0.4676, 0.8862], ["O", 0.9413, 0.0528, 0.9182], ["Hf", 0.9526, 0.3248, 0.8017], ["Hf", 0.1071, 0.1019, 0.9038], ["O", 0.1341, 0.6313, 0.8448], ["O", 0.5254, 0.977, 0.5816], ["O", 0.7623, 0.997, 0.5911], ["O", 0.2977, 0.7964, 0.7791], ["O", 0.8006, 0.5299, 0.6725], ["O", 0.233, 0.2098, 0.5085], ["O", 0.6408, 0.5896, 0.8629], ["O", 0.3472, 0.7057, 0.6918], ["Hf", 0.1826, 0.6191, 0.6719], ["O", 0.9932, 0.5025, 0.5295], ["O", 0.4955, 0.0781, 0.8426], ["O", 0.7596, 0.2266, 0.5124], ["O", 0.7073, 0.0442, 0.9556], ["O", 0.0542, 0.0423, 0.6095], ["O", 0.6311, 0.547, 0.7714], ["Hf", 0.7397, 0.9043, 0.8015], ["O", 0.8794, 0.7837, 0.6665], ["O", 0.0346, 0.0315, 0.5111], ["O", 0.3992, 0.6123, 0.8447], ["O", 0.4627, 0.9417, 0.6617], ["O", 0.5044, 0.7288, 0.5892], ["O", 0.7884, 0.2372, 0.7871], ["Hf", 0.6461, 0.1284, 0.5586], ["Hf", 0.2888, 0.8845, 0.7089], ["Hf", 0.8228, 0.1353, 0.7279], ["O", 0.1577, 0.5702, 0.7357], ["Hf", 0.5341, 0.7309, 0.882], ["O", 0.2235, 0.0214, 0.9497], ["Hf", 0.1511, 0.6027, 0.5595], ["Hf", 0.8874, 0.6456, 0.6194], ["O", 0.0385, 0.7557, 0.9502], ["Hf", 0.5417, 0.0807, 0.7096], ["Hf", 0.2546, 0.619, 0.7903]]}, "structure_after_r2scan": {"lattice_angstrom": [[10.88, 0.0, 0.0], [0.0, 10.88, 0.0], [0.0, 0.0, 29.364]], "sites_fractional": [["Si", 0.9792, 0.9762, 0.4628], ["Si", 0.2827, 0.27, 0.4611], ["Si", 0.004, 0.5003, 0.4686], ["Si", 0.2213, 0.7206, 0.4613], ["Si", 0.5079, 0.9839, 0.4674], ["Si", 0.7805, 0.2699, 0.4584], ["Si", 0.4857, 0.479, 0.4637], ["Si", 0.7741, 0.7707, 0.4619], ["Si", 0.1288, 0.3756, 0.42], ["Si", 0.3819, 0.115, 0.4199], ["Si", 0.1238, 0.8723, 0.4174], ["Si", 0.3771, 0.6234, 0.4188], ["Si", 0.6276, 0.3742, 0.4172], ["Si", 0.8803, 0.1209, 0.4156], ["Si", 0.6299, 0.8733, 0.4165], ["Si", 0.8799, 0.6219, 0.4195], ["Si", 0.005, 0.252, 0.3712], ["Si", 0.251, 0.9998, 0.3718], ["Si", 0.9993, 0.7474, 0.3706], ["Si", 0.2496, 0.5004, 0.3712], ["Si", 0.501, 0.2455, 0.3715], ["Si", 0.7494, 0.001, 0.3698], ["Si", 0.5004, 0.7498, 0.3714], ["Si", 0.7518, 0.5021, 0.3713], ["Si", 0.125, 0.125, 0.3242], ["Si", 0.375, 0.375, 0.3242], ["Si", 0.125, 0.625, 0.3242], ["Si", 0.375, 0.875, 0.3242], ["Si", 0.625, 0.125, 0.3242], ["Si", 0.875, 0.375, 0.3242], ["Si", 0.625, 0.625, 0.3242], ["Si", 0.875, 0.875, 0.3242], ["Si", 0.0, 0.0, 0.2779], ["Si", 0.25, 0.25, 0.2779], ["Si", 0.0, 0.5, 0.2779], ["Si", 0.25, 0.75, 0.2779], ["Si", 0.5, 0.0, 0.2779], ["Si", 0.75, 0.25, 0.2779], ["Si", 0.5, 0.5, 0.2779], ["Si", 0.75, 0.75, 0.2779], ["Si", 0.125, 0.375, 0.2316], ["Si", 0.375, 0.125, 0.2316], ["Si", 0.125, 0.875, 0.2316], ["Si", 0.375, 0.625, 0.2316], ["Si", 0.625, 0.375, 0.2316], ["Si", 0.875, 0.125, 0.2316], ["Si", 0.625, 0.875, 0.2316], ["Si", 0.875, 0.625, 0.2316], ["Si", 0.0, 0.25, 0.1853], ["Si", 0.25, 0.0, 0.1853], ["Si", 0.0, 0.75, 0.1853], ["Si", 0.25, 0.5, 0.1853], ["Si", 0.5, 0.25, 0.1853], ["Si", 0.75, 0.0, 0.1853], ["Si", 0.5, 0.75, 0.1853], ["Si", 0.75, 0.5, 0.1853], ["Si", 0.125, 0.125, 0.1389], ["Si", 0.375, 0.375, 0.1389], ["Si", 0.125, 0.625, 0.1389], ["Si", 0.375, 0.875, 0.1389], ["Si", 0.625, 0.125, 0.1389], ["Si", 0.875, 0.375, 0.1389], ["Si", 0.625, 0.625, 0.1389], ["Si", 0.875, 0.875, 0.1389], ["Si", 0.9985, 0.0042, 0.0931], ["Si", 0.2476, 0.252, 0.0929], ["Si", 0.9972, 0.5068, 0.0917], ["Si", 0.2447, 0.7512, 0.0924], ["Si", 0.5, 0.0004, 0.0914], ["Si", 0.7473, 0.2498, 0.0918], ["Si", 0.4994, 0.5028, 0.0916], ["Si", 0.7476, 0.7484, 0.0909], ["Si", 0.1264, 0.383, 0.0476], ["Si", 0.3753, 0.1314, 0.0461], ["Si", 0.116, 0.8766, 0.0461], ["Si", 0.3656, 0.624, 0.0457], ["Si", 0.6223, 0.3751, 0.0447], ["Si", 0.8763, 0.1269, 0.0452], ["Si", 0.6182, 0.8681, 0.0434], ["Si", 0.8713, 0.6277, 0.0414], ["Si", 0.9895, 0.2747, 0.0026], ["Si", 0.2675, 0.982, 0.0048], ["Si", 0.9708, 0.7813, 0.9963], ["Si", 0.2605, 0.4874, 0.9964], ["Si", 0.4718, 0.2818, 0.9979], ["Si", 0.7612, 0.9853, 0.0024], ["Si", 0.466, 0.76, 0.9973], ["Si", 0.7716, 0.47, 0.9983], ["O", 0.5182, 0.2475, 0.7577], ["O", 0.8827, 0.3777, 0.4755], ["O", 0.0637, 0.2449, 0.9559], ["O", 0.6905, 0.9939, 0.6817], ["O", 0.5658, 0.836, 0.8152], ["Hf", 0.4063, 0.3588, 0.7208], ["O", 0.3801, 0.8687, 0.8768], ["Hf", 0.7314, 0.5983, 0.7317], ["O", 0.119, 0.6159, 0.4787], ["O", 0.3788, 0.3423, 0.8285], ["Hf", 0.6379, 0.6222, 0.5577], ["O", 0.9349, 0.0155, 0.6796], ["O", 0.2048, 0.5389, 0.9485], ["O", 0.8938, 0.9872, 0.7671], ["Hf", 0.6315, 0.8805, 0.6331], ["Hf", 0.9345, 0.674, 0.8168], ["Hf", 0.4926, 0.4858, 0.8213], ["O", 0.6236, 0.7131, 0.6846], ["O", 0.546, 0.4825, 0.6063], ["Hf", 0.9831, 0.8624, 0.7199], ["O", 0.3335, 0.4752, 0.6565], ["O", 0.061, 0.5626, 0.6229], ["O", 0.5627, 0.4667, 0.6929], ["La", 0.2037, 0.756, 0.905], ["O", 0.6586, 0.0504, 0.7633], ["O", 0.4933, 0.2269, 0.5798], ["Hf", 0.8028, 0.9506, 0.9017], ["O", 0.6263, 0.3539, 0.8475], ["Hf", 0.402, 0.9445, 0.8126], ["O", 0.8052, 0.754, 0.7609], ["Hf", 0.3675, 0.3804, 0.5946], ["O", 0.3666, 0.3843, 0.9858], ["O", 0.5373, 0.5298, 0.5121], ["O", 0.008, 0.2624, 0.5687], ["Hf", 0.6843, 0.3801, 0.6476], ["O", 0.1334, 0.9853, 0.7358], ["O", 0.7457, 0.275, 0.5954], ["O", 0.7865, 0.5134, 0.5783], ["O", 0.7317, 0.0451, 0.8491], ["O", 0.7115, 0.7133, 0.5074], ["O", 0.133, 0.8023, 0.6831], ["O", 0.1786, 0.2413, 0.8778], ["O", 0.2511, 0.2738, 0.7374], ["O", 0.6939, 0.2336, 0.6884], ["O", 0.4411, 0.8808, 0.4998], ["O", 0.8477, 0.8286, 0.8481], ["La", 0.0765, 0.4297, 0.8928], ["Hf", 0.2304, 0.2543, 0.8095], ["Hf", 0.4885, 0.6151, 0.6574], ["O", 0.4446, 0.2191, 0.6703], ["O", 0.8586, 0.8797, 0.9796], ["O", 0.1128, 0.4033, 0.8107], ["Hf", 0.0804, 0.9935, 0.8036], ["O", 0.5912, 0.0736, 0.4991], ["Hf", 0.3881, 0.0909, 0.6174], ["O", 0.5177, 0.2259, 0.9505], ["O", 0.8742, 0.8758, 0.4785], ["O", 0.2854, 0.9995, 0.5695], ["O", 0.2549, 0.063, 0.8113], ["O", 0.3739, 0.8811, 0.9868], ["O", 0.0398, 0.1719, 0.8048], ["O", 0.0419, 0.8016, 0.7826], ["Hf", 0.3656, 0.8378, 0.5598], ["Hf", 0.624, 0.1931, 0.8143], ["O", 0.3779, 0.5091, 0.7626], ["O", 0.112, 0.9426, 0.8693], ["Hf", 0.9264, 0.9181, 0.6132], ["O", 0.4723, 0.7019, 0.946], ["O", 0.4172, 0.999, 0.7461], ["O", 0.9845, 0.757, 0.5797], ["O", 0.8893, 0.3529, 0.8575], ["Hf", 0.1317, 0.1314, 0.554], ["O", 0.2594, 0.0328, 0.6632], ["La", 0.1126, 0.1707, 0.6781], ["O", 0.737, 0.7419, 0.6019], ["La", 0.4942, 0.0372, 0.9242], ["O", 0.3869, 0.3713, 0.4767], ["O", 0.2505, 0.7192, 0.6004], ["O", 0.7193, 0.4942, 0.9474], ["O", 0.9522, 0.2562, 0.7219], ["O", 0.2542, 0.234, 0.6067], ["O", 0.8886, 0.5856, 0.8738], ["Hf", 0.8716, 0.3567, 0.548], ["O", 0.6341, 0.8619, 0.9066], ["O", 0.8865, 0.3763, 0.986], ["O", 0.2628, 0.4885, 0.5607], ["O", 0.2459, 0.7546, 0.5163], ["O", 0.8822, 0.5257, 0.775], ["Hf", 0.7508, 0.4668, 0.8823], ["O", 0.932, 0.0677, 0.9137], ["Hf", 0.9415, 0.3358, 0.7901], ["Hf", 0.1055, 0.1024, 0.9113], ["O", 0.1167, 0.6393, 0.8411], ["O", 0.53, 0.9842, 0.5854], ["O", 0.7652, 0.9923, 0.5927], ["O", 0.2984, 0.8048, 0.7759], ["O", 0.8024, 0.5108, 0.6713], ["O", 0.2331, 0.2181, 0.5088], ["O", 0.617, 0.5866, 0.8647], ["O", 0.3579, 0.7198, 0.6851], ["Hf", 0.1934, 0.6321, 0.6662], ["O", 0.9954, 0.501, 0.5272], ["O", 0.4916, 0.0849, 0.8441], ["O", 0.7567, 0.2319, 0.5129], ["O", 0.7048, 0.0423, 0.9555], ["O", 0.0555, 0.0336, 0.6057], ["O", 0.6211, 0.5399, 0.7758], ["Hf", 0.734, 0.9042, 0.7992], ["O", 0.8948, 0.7775, 0.6662], ["O", 0.037, 0.0356, 0.5085], ["O", 0.3799, 0.6249, 0.844], ["O", 0.4659, 0.9522, 0.664], ["O", 0.5045, 0.7302, 0.5957], ["O", 0.7844, 0.2366, 0.7818], ["Hf", 0.6476, 0.1287, 0.5598], ["Hf", 0.2959, 0.8957, 0.7067], ["Hf", 0.8198, 0.1266, 0.7232], ["O", 0.1556, 0.5885, 0.7297], ["Hf", 0.5239, 0.7389, 0.8803], ["O", 0.229, 0.0268, 0.9533], ["Hf", 0.1368, 0.625, 0.5555], ["Hf", 0.8861, 0.6346, 0.6209], ["O", 0.0361, 0.7495, 0.9489], ["Hf", 0.5433, 0.0909, 0.709], ["Hf", 0.2435, 0.631, 0.7871]]}, "definitions": "The barrier for holes is the channel's valence edge less the insulator's, and that for electrons is the insulator's conduction edge less the channel's. By our own rule, the glass's valence edge passes over one filled level for every 20 anions, which in oxides usually puts it 0.2 to 0.7 eV under the highest, and with nitrogen can put it further. Its conduction edge passes over up to as many empty levels that are spread over fewer than ten atoms.", "run_times": ["r²SCAN and HSE06 on the channel's crystal in our DFT code (8 atoms): 26 s on 16 vCPUs (Intel Xeon).", "melt, quench and vibrations of the glass with PET-MAD, 6 runs (106 atoms): 1,339 to 1,938 s each on 4 vCPUs (AMD EPYC).", "r²SCAN relaxation of the glass in our DFT code, 6 runs (106 atoms): 173 to 441 s each on 16 vCPUs (AMD EPYC, Intel Xeon).", "levels of the glass in our DFT code, once with HSE06 and twice with dielectric-dependent PBE0, 6 runs (106 atoms): 516 to 2,639 s each on 16 vCPUs (AMD EPYC, Intel Xeon).", "melt and quench of the insulator on the channel with PET-MAD, 10 runs (213 atoms): 608 to 1,658 s each on 16 vCPUs (AMD EPYC, Intel Xeon).", "r²SCAN relaxation of the stack in our DFT code, 10 runs (213 atoms): 136 to 218 s each on 16 vCPUs (AMD EPYC)."]}